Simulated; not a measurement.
{"formula": "VCu2Au3", "space_group": "P4/mmm", "property": "altermagnetism and spin splitting", "method": {"name": "r²SCAN", "program": "dft", "known_error": "Its classing of a given order agreed with a second analysis for all 137 antiferromagnets in our tests, so it is as sure as the calculated order and structure."}, "notes": ["In the calculated order, spins are opposed in all of the V–V pairs at 2.94 Å and in none at 4.16 Å. The real crystal's pattern can be another.", "The values leave out spin–orbit coupling.", "The remaining notes are on the crystal's structure and ground state.", "r²SCAN can give a metal moments that are too large, or that the real one lacks, and can choose the wrong order."], "caution": "The crystal's structure or ground state is in some doubt; see the notes after the results.", "values": {"is_altermagnet": false, "largest_spin_moment_within_a_sphere_μB": 2.12}, "structure": {"cell": {"a": 2.941, "c": 10.442}, "sites": [["V", "1a", 0, 0, 0], ["Cu", "2g", 0, 0, 0.3411], ["Au", "1d", 0.5, 0.5, 0.5], ["Au", "2h", 0.5, 0.5, 0.1785]], "relaxed_in": "r²SCAN", "starting_structure": "a calculated one from the Alexandria database"}, "ground_state": {"method": "r²SCAN", "program": "dft", "energy_above_hull_meV_per_atom": 22, "magnetic_order": "antiferromagnetic"}, "notes_on_the_results": {"notes": ["It isn't an altermagnet, since a translation takes one spin's atoms to the other's, which makes the two spins' bands the same at every k-point. None of the orders that were searched is one.", "The remaining notes are on the crystal's structure and ground state.", "The crystal's relaxation moved far from the starting structure."]}}